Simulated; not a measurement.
{"formula": "Ba8PN3Br4", "space_group": "R-3m", "property": "effective masses", "method": {"name": "r²SCAN+rVV10 without spin–orbit coupling or phonons, as the bare bands' conductivity masses, averaged over each edge's carriers at 300 K", "program": "The DFT code and BoltzTraP2 26.3.1", "known_error": "We have no test on bands as narrow as its holes', whose masses depend strongly on the functional, and whose real carriers often hop as small polarons, while in our tests the electrons' masses of 12 semiconductors were 8% off HSE06's."}, "notes": ["A carrier's mass is the harmonic mean over directions.", "The distance to the next band is the least at one k-point, among the states within 0.1 eV of the edge.", "Spin–orbit coupling splits a degenerate valence top, and can make the holes' density-of-states mass lighter.", "The calculated cell is nearly 4 copies of a smaller one. That folds the bands, so the next band can be the same one, brought from another wavevector.", "The remaining notes are on the crystal's structure and ground state.", "The gap in r²SCAN+rVV10 is typically 20 to 30% too narrow, by our tests."], "structure": {"cell": {"a": 8.51, "c": 23.632}, "sites": [["Ba", "6c", 0, 0, 0.27], ["Ba", "18h", 0.1546, 0.8454, 0.6025], ["P", "3a", 0, 0, 0], ["N", "9e", 0.5, 0, 0], ["Br", "3b", 0, 0, 0.5], ["Br", "9d", 0.5, 0, 0.5]], "relaxed_in": "r²SCAN+rVV10", "starting_structure": "a calculated one from the Alexandria database"}, "values": {"electron_mass_mₑ": 0.6, "electron_masses_by_direction_mₑ": {"in the ab plane": 0.57, "along c": 0.66}, "electron_density_of_states_mass_mₑ": 1.3, "effective_density_of_conduction_states_at_300_K_per_cm3": 3.6e+19, "distance_to_the_next_conduction_band_eV": 0.0, "hole_mass_mₑ": 3.7, "hole_masses_by_direction_mₑ": {"in the ab plane": 2.9, "along c": 8.2}, "hole_density_of_states_mass_mₑ": 5.1, "effective_density_of_valence_states_at_300_K_per_cm3": 2.9e+20, "distance_to_the_next_valence_band_eV": 0.0}, "ground_state": {"method": "r²SCAN+rVV10", "program": "dft", "energy_above_hull_meV_per_atom": 44, "magnetic_order": "none"}, "notes_on_the_results": {"notes": ["Three bands meet at the conduction bottom, to within 5 meV.", "Two bands meet at the valence top, to within 5 meV."]}, "run_times": {"this_property": ["r²SCAN+rVV10 single point with band energies, 6 runs (16 atoms, 25 k-points): from 13 s (bands at 70 k-points) to 75 s (bands at 320 k-points) on 16 vCPUs (Intel Xeon), summing to 3.7 min.", "BoltzTraP2, band interpolation and Boltzmann transport (16 atoms, 11 bands, 327 irreducible k-points): 9 s on 4 vCPUs (Intel Xeon).", "Together these used 60 vCPU-minutes."]}}